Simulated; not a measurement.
{"formula": "C7H11CuI2N2", "space_group": "C2/m", "property": "refractive index and optical absorption", "method": {"name": "r²SCAN+rVV10 by independent particles, moved to HSE06's gap, without excitons, local fields, phonons or spin–orbit coupling", "program": "dft", "known_error": "In our tests on 54 crystals with direct gaps over 1.2 eV, it missed the refractive index measured below the gap by 3% on average, while Abbe numbers were about a quarter too high, and absorption near the edge was often only half the measured."}, "notes": ["Local fields would lower the index and the absorption most for light polarised perpendicular to its chains. If p, d or f levels of I form a band edge, spin–orbit coupling mixes them, which can brighten a weak or forbidden transition, though not one that parity forbids, and can shrink the spread between polarisations.", "The onsets share the error of HSE06's gap. In our tests on 80 compounds of Cu or Ag, HSE06 missed the measured gap by 0.35 eV on average, and was usually too narrow.", "Coordinates of k are in the reciprocal axes of the conventional cell.", "The remaining notes are on the crystal's structure and ground state.", "r²SCAN binds monovalent Cu in halides too weakly against divalent Cu and the metal, by 0.3 to 0.5 eV for each Cu atom in our tests against measurement. So it makes the real CuCl, CuBr and CuI unstable, and halides with less Cu too stable.", "r²SCAN+rVV10 puts Cu's and Ag's filled d levels too high, so such a compound's gap is typically 0.6 to 1.1 eV too narrow, and can close."], "caution": "Some of these results are doubtful; see the notes after them.", "values": {"refractive_index_at_long_wavelengths": 1.88, "electronic_permittivity": 3.54, "refractive_index_at_589_nm": 1.94, "refractive_index_at_589_nm_by_polarisation": {"along b": 1.81, "perpendicular to the bc plane": 1.98, "along c": 2.02}, "birefringence_at_long_wavelengths": 0.195, "birefringence_at_589_nm": 0.217, "abbe_number": null, "onset_of_direct_absorption_at_1_per_μm_eV": 3.26, "onset_above_band_gap_eV": 0.59, "onset_of_direct_absorption_at_10_per_μm_eV": 4.26, "direct_absorption_at_589_nm_per_μm": 0, "efficiency_of_an_ideal_solar_cell_0.5_μm_thick_by_direct_absorption_percent": 3.6}, "structure": {"cell": {"a": 19.377, "b": 6.445, "c": 8.738, "beta": 101.06}, "sites": [["N", "4i", 0.1794, 0, 0.8301], ["N", "4i", 0.26, 0, 0.0634], ["H", "4i", 0.0516, 0, 0.692], ["H", "4i", 0.1407, 0, 0.8952], ["H", "4i", 0.1978, 0, 0.4594], ["H", "4i", 0.2197, 0, 0.1225], ["H", "4i", 0.3108, 0, 0.1212], ["H", "4i", 0.355, 0, 0.8816], ["H", "4i", 0.3928, 0, 0.6369], ["H", "8j", 0.0707, 0.1363, 0.5286], ["H", "8j", 0.1653, 0.3643, 0.5116], ["Cu", "4g", 0, 0.2951, 0], ["C", "4i", 0.084, 0, 0.6028], ["C", "4i", 0.1605, 0, 0.6718], ["C", "4i", 0.2127, 0, 0.5855], ["C", "4i", 0.2473, 0, 0.9077], ["C", "4i", 0.2841, 0, 0.6597], ["C", "4i", 0.3008, 0, 0.8203], ["C", "4i", 0.3403, 0, 0.5647], ["I", "4i", 0.0869, 0, 0.1518], ["I", "4i", 0.4488, 0, 0.2099]], "relaxed_in": "r²SCAN+rVV10", "starting_structure": "a measured one from the Crystallography Open Database"}, "ground_state": {"method": "r²SCAN+rVV10", "program": "dft", "energy_above_hull_meV_per_atom": 127, "magnetic_order": "none"}, "notes_on_the_results": {"notes": ["Every transition is moved up by 1.10 eV, which makes the least direct gap 2.67 eV, as in HSE06. That is also its band gap.", "The transition across r²SCAN+rVV10's least direct gap, at the zone-boundary point k = (1, 0, −0.5), is forbidden or nearly so: its Kane energy 2|p|²/m is under 0.01 eV. The first transition at that point whose mean Kane energy is 1 eV or more lies 2.52 eV higher.", "Direct absorption that is under 1 per μm, but can still matter in a thick piece, begins at the least direct gap of 2.67 eV.", "Some polarisation reaches 1 per μm at 2.99 eV, and at 3.66 eV all of them do, a spread of 0.67 eV. The first polarisation lies along b and the last at 16° from c, 90° apart. In between, the strongest absorption falls back to 1.6 per μm, at 3.58 eV.", "Up to 10 eV, the mean ε₂, smoothed by 0.1 eV, has peaks of 3.0 at 5.4 eV, 3.8 at 6.6 eV and 6.3 at 8.3 eV.", "The mean index rises by 0.0485 from 656 to 486 nm, for an Abbe number of 19.3, which doesn't count, since the crystal absorbs at or near those wavelengths.", "Sunlight (AM1.5G) offers 4.3 mA/cm² above the band gap of 2.67 eV, of which a film 500 nm thick on a mirror, with no reflection at its front, absorbs 1.7. With only the radiative loss of a perfect absorber with that gap, a film's efficiency would be 3.6%.", "Spin–orbit coupling, which is left out, narrows the least direct gap by 0.11 eV, and may move the onsets by as much.", "The remaining notes are on the crystal's structure and ground state.", "Its volume ends 8% smaller than in the measured structure from which it began. The calculation leaves out thermal and zero-point expansion."]}, "run_times": {"this_property": ["HSE06 single point with band energies (46 atoms, 25 k-points, bands at 5 k-points): 36 s on 32 vCPUs (AMD EPYC).", "r²SCAN+rVV10 single point with independent-particle optics, 2 runs (46 atoms, 36 k-points): 28 s (1 k-point for the optics, 62 empty bands) and 13 min (122 empty bands, k·p interpolation between the k-points) on 16 vCPUs (AMD EPYC).", "Together these used 4.0 vCPU-hours."]}}